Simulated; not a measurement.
{"material": "amorphous Hf₀.₇Ti₀.₃O₂ on Si₃Ge", "family": "amorphous insulators on silicon, germanium and other cubic channels", "design": {"channel": "Si3Ge", "host": "Hf", "guest": "Ti", "share": 0.3, "nitrogen": 0}, "what": "one periodic stack of amorphous Hf₀.₇Ti₀.₃O₂ and Si₃Ge(001), with two interfaces", "formula": "Hf26Ti11Ge24O90Si64", "method": "A stack is periodic, with two abrupt interfaces on Si₃Ge(001), and has no native oxide, interlayer, hydrogen or fixed charge. The insulator has just enough extra anions to take the electrons of the faces' cut bonds. The channel is an unstrained, ordered cell of eight atoms, and not a random alloy. The insulator was melted and quenched between the faces by the learned potential PET-MAD, with every mass set to 25 u, under restraints that keep the channel whole, its back bonds free of anions, the anions apart and the film unpolarised. Then r²SCAN relaxed it for up to about eight steps at one k-point, with the channel's inner planes held, and lined up the two sides by the potentials at their atoms. The insulator's edges are medians over 6 cells of the glass alone, which PET-MAD quenched and r²SCAN relaxed. They are from PBE0 with 1/ε∞ of exact exchange, in one snapshot of PET-MAD's zero-point and 300 K vibrations. The channel's edges are HSE06's at r²SCAN's lattice, with the valence edge raised as spin–orbit coupling raises r²SCAN's. The code is our DFT code, but for the channel's lattice and spin–orbit shift and the glass's ε∞, which are VASP's.", "check_against_measurements": {"summary": "This method failed its check, against internal photoemission from one group on 12 channels and photoemission from seven groups on silicon. Between channels, a change in the insulator's conduction edge over the channel's valence edge was 0.68 eV off (root mean square), where 0.5 was allowed and predicting no change gives 0.70. A change of insulator was 0.69 eV off for electrons, against 0.64, and 0.87 for holes, against 0.92. Without silica, both were about twice as far off as predicting no change. Against internal photoemission, the conduction edges of insulators other than silica lay 0.5 eV too low on silicon, on average, and 0.5 eV too high on germanium. Barriers for holes were 0.7 eV too high on average, and Al₂O₃'s and HfO₂'s on silicon 0.9 to 2.3 eV too high. Nine of the alloy channels weren't compared, SiGe among them. The channel's gap, which the barrier for electrons subtracts, is unchecked, as are the density, the permittivity and the bonds.", "properties": {}}, "caveats": ["The potential feels no long-range field, and it sets where the ions near the interface end up, and so the interface's dipole. Melting eight pairs again in r²SCAN moved their mean barriers by up to 0.7 eV, and the standard errors leave that out.", "A stack has a gap if r²SCAN gives it over 0.3 eV at its one k-point. The others are averaged in, and the mean is unsound if they are the majority.", "By our own rule, a cell is partly crystallised if its cations' strongest Bragg peak is over half a perfect crystal's. Glassy ones have 0.15 to 0.4 of it, and some lie between.", "The hybrid's gaps of these glasses can miss those of real films by about 2 eV either way. Silica's is 9.9 eV against a measured 8.9 (Afanas'ev and Stesmans, 2000)."], "against_photoemission": "This very pair wasn't compared. In the check's HfO₂ on Si, the insulator's conduction edge over the channel's valence edge is 0.65 eV below the median of 3 series of measurements (whose values span 0.1 eV), and the barrier for holes is 1.12 eV above the median of 6 series of measurements (whose values span 0.6 eV). In the check's Hf₀.₇Si₀.₃O₂ on Si, the insulator's conduction edge over the channel's valence edge is 0.37 eV below the median of 2 series of measurements (whose values span 0.5 eV), and the barrier for holes is 1.20 eV above the median of 2 series of measurements (whose values span 0.6 eV). In the check's Hf₀.₉Si₀.₁O₂ on Si, the insulator's conduction edge over the channel's valence edge is 0.25 eV below one group's measured value, and the barrier for holes is 0.63 eV above one group's measured value. This design may miss by another amount.", "this_stack": {"electron_barrier_ev": 1.235, "hole_barrier_ev": 3.14, "r2scan_gap_at_one_k_point_ev": 0.804}, "mean_of_all_stacks": {"electron_barrier_ev": 0.998, "hole_barrier_ev": 3.378, "percent_with_a_gap": 80.0}, "partly_crystallised": false, "strongest_bragg_peak_of_the_cations": 0.307, "mean_atom_of_the_channel_faces": {"bonds_to_insulator_anions": 2.0, "bonds_to_insulator_cations": 0.0, "bonds_along_the_face": 0.0, "share_with_under_four_bonds": 0.0}, "largest_force_left_ev_angstrom": 0.367, "quench_ps": 13.8, "structure_from_learned_potential": {"lattice_angstrom": [[10.99, 0.0, 0.0], [0.0, 10.99, 0.0], [0.0, 0.0, 30.068]], "sites_fractional": [["Si", 0.0206, 0.0074, 0.4623], ["Si", 0.2294, 0.2101, 0.4611], ["Si", 0.9818, 0.478, 0.458], ["Si", 0.2776, 0.7671, 0.4546], ["Si", 0.4799, 0.9722, 0.456], ["Si", 0.7909, 0.259, 0.4667], ["Si", 0.5243, 0.513, 0.4589], ["Si", 0.7328, 0.714, 0.4598], ["Ge", 0.1267, 0.3636, 0.4158], ["Si", 0.3751, 0.1189, 0.4127], ["Ge", 0.1231, 0.8687, 0.4131], ["Si", 0.3839, 0.6209, 0.4121], ["Ge", 0.631, 0.3582, 0.4185], ["Si", 0.8846, 0.1215, 0.4155], ["Ge", 0.6281, 0.8636, 0.4141], ["Si", 0.8753, 0.6178, 0.412], ["Si", 0.9994, 0.247, 0.3666], ["Ge", 0.248, 0.998, 0.3655], ["Si", 0.9968, 0.7462, 0.3667], ["Ge", 0.25, 0.4971, 0.3678], ["Si", 0.4993, 0.2475, 0.3682], ["Ge", 0.752, 0.0002, 0.3685], ["Si", 0.5007, 0.748, 0.3652], ["Ge", 0.7465, 0.493, 0.3669], ["Si", 0.1236, 0.1264, 0.3198], ["Si", 0.3764, 0.3736, 0.3198], ["Si", 0.1236, 0.6264, 0.3198], ["Si", 0.3764, 0.8736, 0.3198], ["Si", 0.6236, 0.1264, 0.3198], ["Si", 0.8764, 0.3736, 0.3198], ["Si", 0.6236, 0.6264, 0.3198], ["Si", 0.8764, 0.8736, 0.3198], ["Si", 0.9986, 0.0014, 0.2751], ["Si", 0.2514, 0.2486, 0.2751], ["Si", 0.9986, 0.5014, 0.2751], ["Si", 0.2514, 0.7486, 0.2751], ["Si", 0.4986, 0.0014, 0.2751], ["Si", 0.7514, 0.2486, 0.2751], ["Si", 0.4986, 0.5014, 0.2751], ["Si", 0.7514, 0.7486, 0.2751], ["Ge", 0.1236, 0.3736, 0.2295], ["Si", 0.3764, 0.1264, 0.2295], ["Ge", 0.1236, 0.8736, 0.2295], ["Si", 0.3764, 0.6264, 0.2295], ["Ge", 0.6236, 0.3736, 0.2295], ["Si", 0.8764, 0.1264, 0.2295], ["Ge", 0.6236, 0.8736, 0.2295], ["Si", 0.8764, 0.6264, 0.2295], ["Si", 0.9986, 0.2486, 0.1828], ["Ge", 0.2514, 0.0014, 0.1828], ["Si", 0.9986, 0.7486, 0.1828], ["Ge", 0.2514, 0.5014, 0.1828], ["Si", 0.4986, 0.2486, 0.1828], ["Ge", 0.7514, 0.0014, 0.1828], ["Si", 0.4986, 0.7486, 0.1828], ["Ge", 0.7514, 0.5014, 0.1828], ["Si", 0.1236, 0.1264, 0.1371], ["Si", 0.3764, 0.3736, 0.1371], ["Si", 0.1236, 0.6264, 0.1371], ["Si", 0.3764, 0.8736, 0.1371], ["Si", 0.6236, 0.1264, 0.1371], ["Si", 0.8764, 0.3736, 0.1371], ["Si", 0.6236, 0.6264, 0.1371], ["Si", 0.8764, 0.8736, 0.1371], ["Si", 0.9943, 0.0051, 0.0901], ["Si", 0.2528, 0.2491, 0.0904], ["Si", 0.0008, 0.4972, 0.0918], ["Si", 0.2482, 0.7547, 0.0913], ["Si", 0.4984, 0.001, 0.0909], ["Si", 0.7527, 0.2517, 0.0916], ["Si", 0.4975, 0.5012, 0.0931], ["Si", 0.7503, 0.7571, 0.0923], ["Ge", 0.1268, 0.3731, 0.0432], ["Si", 0.3788, 0.1258, 0.0438], ["Ge", 0.1173, 0.8772, 0.0439], ["Si", 0.3835, 0.6348, 0.0487], ["Ge", 0.6225, 0.376, 0.0475], ["Si", 0.8793, 0.139, 0.0427], ["Ge", 0.628, 0.8836, 0.0431], ["Si", 0.8795, 0.6325, 0.0505], ["Si", 0.0246, 0.2344, 0.9944], ["Ge", 0.2324, 0.0165, 0.9945], ["Si", 0.0137, 0.7279, 0.0009], ["Ge", 0.243, 0.5285, 0.0007], ["Si", 0.508, 0.2481, 0.0002], ["Ge", 0.7273, 0.0453, 0.9934], ["Si", 0.518, 0.7389, 0.0011], ["Ge", 0.7299, 0.5338, 0.0054], ["O", 0.5172, 0.0184, 0.8857], ["Ti", 0.897, 0.4189, 0.915], ["O", 0.6655, 0.8527, 0.5715], ["O", 0.4934, 0.812, 0.7414], ["Hf", 0.6674, 0.4279, 0.844], ["O", 0.4149, 0.3573, 0.6], ["O", 0.6303, 0.108, 0.5911], ["O", 0.5908, 0.7657, 0.8975], ["O", 0.0403, 0.5376, 0.5026], ["O", 0.2251, 0.7116, 0.5011], ["O", 0.2207, 0.3945, 0.6499], ["O", 0.0679, 0.3769, 0.7763], ["O", 0.1268, 0.921, 0.6368], ["Hf", 0.1143, 0.4929, 0.7147], ["Hf", 0.0885, 0.2551, 0.6437], ["O", 0.8306, 0.5439, 0.8662], ["Hf", 0.538, 0.7742, 0.6213], ["O", 0.1189, 0.129, 0.978], ["Ti", 0.4131, 0.1207, 0.8524], ["Ti", 0.3831, 0.3706, 0.7643], ["O", 0.5085, 0.5706, 0.7083], ["Ti", 0.9313, 0.9669, 0.8479], ["O", 0.4635, 0.4598, 0.5051], ["O", 0.3276, 0.2729, 0.8074], ["O", 0.2147, 0.6666, 0.5976], ["O", 0.8791, 0.0083, 0.5881], ["O", 0.4705, 0.8231, 0.829], ["Hf", 0.4288, 0.8438, 0.8983], ["O", 0.9627, 0.944, 0.5056], ["O", 0.0192, 0.7319, 0.5647], ["Hf", 0.6249, 0.1163, 0.6627], ["Hf", 0.1881, 0.5838, 0.8897], ["Hf", 0.9287, 0.9889, 0.6551], ["O", 0.7856, 0.065, 0.8501], ["O", 0.6264, 0.6145, 0.4733], ["O", 0.3751, 0.8719, 0.4696], ["O", 0.5213, 0.473, 0.8791], ["O", 0.0685, 0.7943, 0.7068], ["O", 0.8801, 0.3777, 0.4733], ["Hf", 0.6123, 0.4535, 0.6346], ["Hf", 0.3691, 0.6798, 0.7183], ["O", 0.0228, 0.5546, 0.9173], ["Hf", 0.6996, 0.1085, 0.7894], ["O", 0.6901, 0.9159, 0.7908], ["O", 0.644, 0.6139, 0.8087], ["O", 0.6093, 0.1632, 0.9729], ["Hf", 0.3898, 0.3789, 0.9046], ["O", 0.2626, 0.7645, 0.7699], ["Hf", 0.9531, 0.4951, 0.812], ["O", 0.4259, 0.3311, 0.9685], ["O", 0.4561, 0.584, 0.6184], ["O", 0.0453, 0.8825, 0.8854], ["O", 0.2816, 0.5049, 0.943], ["O", 0.9711, 0.3038, 0.9515], ["O", 0.2846, 0.5062, 0.7491], ["O", 0.4782, 0.0723, 0.7984], ["O", 0.9783, 0.2537, 0.5939], ["Ti", 0.1341, 0.6304, 0.5396], ["O", 0.8556, 0.1741, 0.7644], ["O", 0.6813, 0.6416, 0.6253], ["O", 0.8084, 0.4957, 0.9567], ["Hf", 0.8772, 0.8494, 0.554], ["O", 0.2407, 0.1552, 0.6364], ["O", 0.3812, 0.7955, 0.6625], ["O", 0.0158, 0.5995, 0.7569], ["O", 0.9886, 0.911, 0.7963], ["Ti", 0.361, 0.3778, 0.5411], ["O", 0.2984, 0.9769, 0.7226], ["Hf", 0.6463, 0.7768, 0.8367], ["Ti", 0.2965, 0.5312, 0.6193], ["Ti", 0.566, 0.9809, 0.5602], ["Hf", 0.6718, 0.1512, 0.8966], ["O", 0.9942, 0.5806, 0.6643], ["O", 0.2458, 0.4307, 0.8624], ["O", 0.8255, 0.8189, 0.8589], ["O", 0.5589, 0.2917, 0.6645], ["O", 0.9991, 0.3675, 0.8581], ["O", 0.1108, 0.1536, 0.7806], ["Ti", 0.0031, 0.2135, 0.7435], ["Ti", 0.1738, 0.011, 0.8865], ["O", 0.5367, 0.0228, 0.5022], ["O", 0.2632, 0.9718, 0.9373], ["O", 0.8035, 0.1381, 0.6509], ["O", 0.1271, 0.1084, 0.4756], ["O", 0.4413, 0.0939, 0.6548], ["O", 0.133, 0.6464, 0.9891], ["Hf", 0.8064, 0.2011, 0.5823], ["O", 0.7171, 0.3608, 0.5962], ["O", 0.9032, 0.795, 0.6329], ["O", 0.4931, 0.2348, 0.8889], ["O", 0.0318, 0.1198, 0.6875], ["O", 0.7743, 0.2021, 0.5158], ["O", 0.634, 0.0676, 0.7265], ["O", 0.0196, 0.3449, 0.6967], ["O", 0.2904, 0.2605, 0.5076], ["Hf", 0.0803, 0.7708, 0.7699], ["O", 0.0448, 0.103, 0.8623], ["O", 0.4404, 0.8131, 0.9655], ["O", 0.358, 0.2845, 0.7129], ["O", 0.6495, 0.2441, 0.8282], ["O", 0.2931, 0.9732, 0.8448], ["O", 0.2414, 0.4816, 0.5583], ["O", 0.7958, 0.7594, 0.5047], ["Hf", 0.8229, 0.6476, 0.6675], ["O", 0.5419, 0.4118, 0.7785], ["Ti", 0.3779, 0.2544, 0.6546], ["Hf", 0.1426, 0.2632, 0.8341], ["Hf", 0.3, 0.9698, 0.6591], ["O", 0.8372, 0.9275, 0.705], ["O", 0.2903, 0.7265, 0.8891], ["Hf", 0.0885, 0.7394, 0.6419], ["O", 0.052, 0.6534, 0.8401], ["O", 0.7708, 0.0396, 0.9372], ["O", 0.7432, 0.6978, 0.7246], ["O", 0.6145, 0.9001, 0.6605], ["O", 0.2575, 0.1788, 0.8813], ["O", 0.6154, 0.6361, 0.9852], ["O", 0.4401, 0.9082, 0.589], ["Hf", 0.9351, 0.7118, 0.8939], ["Hf", 0.6575, 0.5326, 0.7469], ["O", 0.2281, 0.6153, 0.6766], ["Hf", 0.6743, 0.8767, 0.7251], ["Hf", 0.3833, 0.9191, 0.7799], ["O", 0.7531, 0.3241, 0.8962], ["O", 0.7359, 0.4825, 0.6854], ["O", 0.9378, 0.7666, 0.9571], ["O", 0.7933, 0.4448, 0.7853]]}, "structure_after_r2scan": {"lattice_angstrom": [[10.99, 0.0, 0.0], [0.0, 10.99, 0.0], [0.0, 0.0, 30.068]], "sites_fractional": [["Si", 0.0247, 0.0221, 0.4573], ["Si", 0.2328, 0.2203, 0.4563], ["Si", 0.9772, 0.482, 0.457], ["Si", 0.2749, 0.7748, 0.4533], ["Si", 0.4772, 0.9782, 0.453], ["Si", 0.7874, 0.2639, 0.4647], ["Si", 0.5294, 0.5247, 0.457], ["Si", 0.7403, 0.7191, 0.4557], ["Ge", 0.1254, 0.3721, 0.4147], ["Si", 0.3763, 0.1243, 0.4102], ["Ge", 0.1211, 0.8726, 0.4117], ["Si", 0.3834, 0.6272, 0.4123], ["Ge", 0.6289, 0.3631, 0.4183], ["Si", 0.8828, 0.1295, 0.4137], ["Ge", 0.6293, 0.8695, 0.4136], ["Si", 0.8763, 0.6186, 0.4093], ["Si", 0.0009, 0.251, 0.3655], ["Ge", 0.2491, 0.9995, 0.3643], ["Si", 0.9979, 0.7473, 0.3653], ["Ge", 0.2524, 0.5012, 0.3671], ["Si", 0.5015, 0.2506, 0.3668], ["Ge", 0.7537, 0.003, 0.3672], ["Si", 0.5025, 0.751, 0.3649], ["Ge", 0.7469, 0.4931, 0.3656], ["Si", 0.1236, 0.1264, 0.3198], ["Si", 0.3764, 0.3736, 0.3198], ["Si", 0.1236, 0.6264, 0.3198], ["Si", 0.3764, 0.8736, 0.3198], ["Si", 0.6236, 0.1264, 0.3198], ["Si", 0.8764, 0.3736, 0.3198], ["Si", 0.6236, 0.6264, 0.3198], ["Si", 0.8764, 0.8736, 0.3198], ["Si", 0.9986, 0.0014, 0.2751], ["Si", 0.2514, 0.2486, 0.2751], ["Si", 0.9986, 0.5014, 0.2751], ["Si", 0.2514, 0.7486, 0.2751], ["Si", 0.4986, 0.0014, 0.2751], ["Si", 0.7514, 0.2486, 0.2751], ["Si", 0.4986, 0.5014, 0.2751], ["Si", 0.7514, 0.7486, 0.2751], ["Ge", 0.1236, 0.3736, 0.2295], ["Si", 0.3764, 0.1264, 0.2295], ["Ge", 0.1236, 0.8736, 0.2295], ["Si", 0.3764, 0.6264, 0.2295], ["Ge", 0.6236, 0.3736, 0.2295], ["Si", 0.8764, 0.1264, 0.2295], ["Ge", 0.6236, 0.8736, 0.2295], ["Si", 0.8764, 0.6264, 0.2295], ["Si", 0.9986, 0.2486, 0.1828], ["Ge", 0.2514, 0.0014, 0.1828], ["Si", 0.9986, 0.7486, 0.1828], ["Ge", 0.2514, 0.5014, 0.1828], ["Si", 0.4986, 0.2486, 0.1828], ["Ge", 0.7514, 0.0014, 0.1828], ["Si", 0.4986, 0.7486, 0.1828], ["Ge", 0.7514, 0.5014, 0.1828], ["Si", 0.1236, 0.1264, 0.1371], ["Si", 0.3764, 0.3736, 0.1371], ["Si", 0.1236, 0.6264, 0.1371], ["Si", 0.3764, 0.8736, 0.1371], ["Si", 0.6236, 0.1264, 0.1371], ["Si", 0.8764, 0.3736, 0.1371], ["Si", 0.6236, 0.6264, 0.1371], ["Si", 0.8764, 0.8736, 0.1371], ["Si", 0.9924, 0.0044, 0.0904], ["Si", 0.2502, 0.2515, 0.0908], ["Si", 0.9985, 0.4989, 0.0929], ["Si", 0.2443, 0.7569, 0.0921], ["Si", 0.4974, 0.0016, 0.0911], ["Si", 0.748, 0.2548, 0.0917], ["Si", 0.4971, 0.5007, 0.0933], ["Si", 0.7503, 0.7577, 0.0918], ["Ge", 0.1214, 0.3766, 0.044], ["Si", 0.3748, 0.1266, 0.0446], ["Ge", 0.1127, 0.8758, 0.0429], ["Si", 0.3796, 0.6361, 0.0512], ["Ge", 0.6177, 0.3761, 0.0455], ["Si", 0.8725, 0.1379, 0.0442], ["Ge", 0.6261, 0.8843, 0.0428], ["Si", 0.8762, 0.6281, 0.0503], ["Si", 0.0118, 0.2394, 0.9976], ["Ge", 0.222, 0.0259, 0.9974], ["Si", 0.0072, 0.7241, 0.0003], ["Ge", 0.2386, 0.5329, 0.0044], ["Si", 0.501, 0.2456, 0.9995], ["Ge", 0.7249, 0.0447, 0.9936], ["Si", 0.5119, 0.7385, 0.0038], ["Ge", 0.7252, 0.5346, 0.004], ["O", 0.5019, 0.0128, 0.8938], ["Ti", 0.8775, 0.408, 0.9142], ["O", 0.6961, 0.8866, 0.5551], ["O", 0.4519, 0.8277, 0.7421], ["Hf", 0.6385, 0.4257, 0.842], ["O", 0.4137, 0.3631, 0.5942], ["O", 0.6081, 0.1061, 0.5898], ["O", 0.5714, 0.7544, 0.8982], ["O", 0.0307, 0.5484, 0.5016], ["O", 0.2135, 0.7293, 0.5002], ["O", 0.205, 0.3746, 0.6279], ["O", 0.0331, 0.3965, 0.775], ["O", 0.0885, 0.9196, 0.6489], ["Hf", 0.0687, 0.523, 0.7175], ["Hf", 0.0624, 0.2618, 0.6416], ["O", 0.7959, 0.5403, 0.8653], ["Hf", 0.4928, 0.7693, 0.627], ["O", 0.1099, 0.1386, 0.9809], ["Ti", 0.3939, 0.1149, 0.8618], ["Ti", 0.3571, 0.4211, 0.7537], ["O", 0.4462, 0.5797, 0.7223], ["Ti", 0.9066, 0.9584, 0.8523], ["O", 0.4695, 0.4727, 0.5037], ["O", 0.2797, 0.3318, 0.7919], ["O", 0.1903, 0.671, 0.5974], ["O", 0.8793, 0.0191, 0.5895], ["O", 0.4484, 0.832, 0.8327], ["Hf", 0.4166, 0.8429, 0.9031], ["O", 0.968, 0.9693, 0.5027], ["O", 0.0046, 0.7444, 0.5673], ["Hf", 0.5944, 0.1147, 0.6603], ["Hf", 0.1731, 0.5971, 0.904], ["Hf", 0.8996, 0.9954, 0.6577], ["O", 0.7722, 0.0647, 0.8491], ["O", 0.6339, 0.6225, 0.4721], ["O", 0.3727, 0.8792, 0.4677], ["O", 0.4935, 0.4712, 0.8757], ["O", 0.1036, 0.7406, 0.7138], ["O", 0.8773, 0.3812, 0.473], ["Hf", 0.5853, 0.447, 0.6281], ["Hf", 0.3067, 0.7032, 0.723], ["O", 0.0014, 0.5497, 0.9141], ["Hf", 0.6886, 0.1137, 0.7872], ["O", 0.661, 0.9215, 0.7911], ["O", 0.6171, 0.6228, 0.8068], ["O", 0.6048, 0.1614, 0.973], ["Hf", 0.3677, 0.3735, 0.904], ["O", 0.2329, 0.7838, 0.7828], ["Hf", 0.9146, 0.5008, 0.8119], ["O", 0.416, 0.3224, 0.9667], ["O", 0.4298, 0.5834, 0.624], ["O", 0.0169, 0.8491, 0.8878], ["O", 0.2821, 0.5058, 0.9469], ["O", 0.9495, 0.3051, 0.9546], ["O", 0.2282, 0.5468, 0.7535], ["O", 0.4459, 0.0867, 0.8061], ["O", 0.9491, 0.2686, 0.5934], ["Ti", 0.1227, 0.6442, 0.5376], ["O", 0.8368, 0.1874, 0.7614], ["O", 0.6483, 0.652, 0.6205], ["O", 0.7959, 0.5133, 0.9516], ["Hf", 0.8799, 0.8704, 0.5464], ["O", 0.2081, 0.1512, 0.639], ["O", 0.3337, 0.8099, 0.6632], ["O", 0.9493, 0.6159, 0.7573], ["O", 0.9641, 0.9097, 0.7989], ["Ti", 0.3582, 0.393, 0.5361], ["O", 0.2599, 0.9937, 0.7316], ["Hf", 0.622, 0.7796, 0.8371], ["Ti", 0.2721, 0.5308, 0.617], ["Ti", 0.5662, 0.976, 0.5544], ["Hf", 0.6596, 0.1489, 0.8978], ["O", 0.9576, 0.588, 0.6633], ["O", 0.2208, 0.4583, 0.8663], ["O", 0.7983, 0.8164, 0.8612], ["O", 0.5335, 0.2894, 0.6599], ["O", 0.9716, 0.3672, 0.8576], ["O", 0.0831, 0.1722, 0.7865], ["Ti", 0.987, 0.2281, 0.7438], ["Ti", 0.1435, 0.9622, 0.8913], ["O", 0.53, 0.0346, 0.499], ["O", 0.2472, 0.9808, 0.94], ["O", 0.7738, 0.1394, 0.6505], ["O", 0.1334, 0.1179, 0.4714], ["O", 0.4084, 0.0933, 0.6546], ["O", 0.1273, 0.6463, 0.9813], ["Hf", 0.7869, 0.199, 0.5804], ["O", 0.6988, 0.3613, 0.5926], ["O", 0.8812, 0.8011, 0.6399], ["O", 0.4883, 0.2343, 0.8892], ["O", 0.0039, 0.1303, 0.6892], ["O", 0.7649, 0.2037, 0.5134], ["O", 0.6047, 0.0767, 0.7266], ["O", 0.0188, 0.3577, 0.6954], ["O", 0.2933, 0.274, 0.5024], ["Hf", 0.0521, 0.761, 0.7814], ["O", 0.0328, 0.0709, 0.8726], ["O", 0.4274, 0.8084, 0.9687], ["O", 0.33, 0.3312, 0.7013], ["O", 0.6384, 0.2441, 0.8264], ["O", 0.269, 0.9813, 0.8501], ["O", 0.2425, 0.5038, 0.5504], ["O", 0.8206, 0.7642, 0.4967], ["Hf", 0.7833, 0.6559, 0.6641], ["O", 0.5153, 0.4141, 0.7783], ["Ti", 0.3502, 0.2622, 0.6478], ["Hf", 0.1351, 0.3001, 0.8319], ["Hf", 0.2568, 0.9865, 0.6689], ["O", 0.8056, 0.9336, 0.7082], ["O", 0.2562, 0.753, 0.8939], ["Hf", 0.0629, 0.737, 0.6419], ["O", 0.0102, 0.6555, 0.8375], ["O", 0.7649, 0.0373, 0.9367], ["O", 0.6948, 0.7063, 0.7193], ["O", 0.5829, 0.9033, 0.6594], ["O", 0.2612, 0.2265, 0.8756], ["O", 0.6082, 0.6375, 0.986], ["O", 0.4524, 0.8671, 0.5769], ["Hf", 0.8912, 0.6932, 0.8982], ["Hf", 0.6196, 0.5398, 0.746], ["O", 0.2063, 0.5843, 0.6713], ["Hf", 0.6376, 0.885, 0.7255], ["Hf", 0.3549, 0.9306, 0.7864], ["O", 0.734, 0.3206, 0.8973], ["O", 0.6891, 0.49, 0.6832], ["O", 0.918, 0.7595, 0.9596], ["O", 0.7573, 0.4499, 0.7836]]}, "definitions": "The barrier for holes is the channel's valence edge less the insulator's, and that for electrons is the insulator's conduction edge less the channel's. By our own rule, the glass's valence edge passes over one filled level for every 20 anions, which in oxides usually puts it 0.2 to 0.7 eV under the highest, and with nitrogen can put it further. Its conduction edge passes over up to as many empty levels that are spread over fewer than ten atoms.", "run_times": ["r²SCAN and HSE06 on the channel's crystal in our DFT code (8 atoms): 120 s on 16 vCPUs (Intel Xeon).", "melt, quench and vibrations of the glass with PET-MAD, 6 runs (99 atoms): 1,071 to 1,687 s each on 4 vCPUs (AMD EPYC, Intel Xeon).", "r²SCAN relaxation of the glass in our DFT code, 6 runs (99 atoms): 210 to 593 s each on 16 vCPUs (AMD EPYC).", "levels of the glass in our DFT code, once with HSE06 and twice with dielectric-dependent PBE0, 6 runs (99 atoms): 359 to 707 s each on 16 vCPUs (AMD EPYC, Intel Xeon).", "melt and quench of the insulator on the channel with PET-MAD, 10 runs (215 atoms): 552 to 2,892 s each on 16 vCPUs (AMD EPYC, Intel Xeon).", "r²SCAN relaxation of the stack in our DFT code, 10 runs (215 atoms): 190 to 513 s each on 16 vCPUs (AMD EPYC, Intel Xeon)."]}